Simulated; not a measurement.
{"material": "amorphous Si₈₃P₁₇ oxide", "nominal_atomic_percent": {"O": 67.59, "P": 5.51, "Si": 26.9}, "how_its_cells_were_made": "The learned potential PET-MAD-S 1.6 cooled 6 melts of about 101 atoms (starting temperature 4400 to 4500 K) at 98 to 99 K/ps, with its pressure corrected to DFT's, to 45% of their starting temperature, and then to 300 K in a few ps. VASP, in r²SCAN+rVV10 without spin, then relaxed each glass's atoms and volume at 0 K. Springs kept the hot anions from pairing. So fast a quench leaves more disorder than a real glass has, and the composition may really crystallise or unmix.", "cell": "Number 5 of 6. One cell's values scatter about the glass's.", "atoms_in_the_cell": {"O": 69, "P": 6, "Si": 27}, "structure": {"method": "A learned potential's quench, last relaxed in r²SCAN+rVV10 by our DFT code.", "cubic_cell_side_angstrom": 11.469, "positions_angstrom": {"O": [[0.62, 8.55, 11.01], [3.82, 0.07, 9.06], [5.23, 9.55, 3.68], [2.91, 3.96, 0.35], [9.3, 5.01, 11.05], [3.56, 3.07, 8.83], [1.4, 9.11, 4.51], [5.83, 9.99, 9.35], [5.01, 0.26, 2.23], [5.08, 5.02, 7.85], [2.0, 2.3, 5.34], [7.05, 10.44, 0.86], [1.86, 0.58, 7.31], [8.16, 6.54, 1.5], [7.5, 0.4, 2.95], [11.27, 1.07, 5.7], [2.17, 8.84, 9.05], [0.13, 4.5, 5.62], [1.27, 10.81, 10.22], [8.02, 5.11, 8.85], [1.7, 6.28, 0.04], [4.45, 1.17, 6.84], [11.28, 8.3, 6.51], [0.98, 6.69, 4.74], [10.6, 0.19, 3.19], [8.1, 8.26, 5.15], [0.56, 5.0, 3.11], [4.54, 8.06, 8.19], [6.42, 1.39, 5.16], [8.96, 1.72, 4.66], [3.44, 10.09, 6.99], [4.41, 2.89, 4.75], [6.69, 1.57, 0.72], [0.3, 1.7, 10.1], [2.67, 2.72, 2.76], [8.06, 10.86, 5.29], [2.28, 1.42, 0.38], [9.79, 4.5, 2.02], [1.03, 4.26, 9.89], [8.41, 0.27, 10.69], [7.54, 5.92, 3.94], [6.27, 4.6, 1.86], [2.34, 7.75, 6.68], [5.62, 7.33, 5.06], [11.13, 2.68, 3.59], [3.37, 5.44, 9.68], [7.56, 6.24, 6.61], [2.87, 10.17, 2.67], [2.48, 4.72, 4.58], [9.12, 9.6, 7.25], [8.71, 9.2, 10.76], [10.1, 3.48, 9.11], [4.59, 10.95, 11.32], [0.6, 3.24, 1.22], [3.99, 0.26, 4.54], [5.85, 7.25, 2.45], [10.72, 6.75, 0.93], [1.3, 8.1, 1.99], [6.05, 0.94, 9.74], [9.56, 7.18, 8.19], [3.42, 7.71, 3.52], [7.83, 2.87, 10.16], [7.03, 7.61, 8.8], [9.67, 1.71, 1.35], [6.52, 9.43, 6.94], [11.17, 9.34, 8.87], [9.47, 10.61, 1.25], [0.15, 0.14, 0.91], [0.65, 2.76, 7.69]], "P": [[0.96, 5.15, 4.62], [4.07, 4.43, 8.71], [0.93, 9.38, 9.79], [5.05, 11.21, 9.97], [10.28, 0.42, 1.67], [8.39, 10.39, 0.06]], "Si": [[0.7, 7.35, 0.7], [7.28, 1.49, 10.7], [3.39, 0.17, 7.5], [0.17, 3.06, 9.19], [7.93, 9.53, 6.13], [8.81, 4.12, 9.83], [1.12, 8.0, 5.65], [7.2, 6.88, 5.16], [6.5, 0.31, 1.69], [2.19, 4.94, 10.76], [7.7, 0.73, 4.5], [10.49, 1.43, 4.33], [2.23, 8.75, 3.14], [2.18, 2.82, 1.23], [6.01, 8.74, 8.32], [5.04, 7.91, 3.65], [1.02, 0.72, 11.13], [9.43, 5.73, 1.02], [11.14, 3.79, 2.44], [4.26, 10.77, 3.26], [2.89, 3.16, 4.31], [10.24, 8.55, 7.71], [1.05, 1.74, 6.51], [3.16, 8.68, 7.69], [4.84, 1.43, 5.29], [6.87, 5.92, 2.38], [8.03, 6.52, 8.11]]}}, "density": {"method": "The volume that VASP's r²SCAN+rVV10 gave after the learned potential's quench.", "known_error": "It was 4% from the measured density (root mean square) in 45 oxide glasses and dense films.", "g_per_cm3": 2.25}, "thermal_conductivity": {"method": "Calculated by the harmonic theory of Allen and Feldman, in r²SCAN+rVV10 without spin, by our plane-wave PAW DFT code. That relaxed the cell's atoms again at its volume, to 0.003 eV/Å, and found its force constants by perturbation theory, at 500 eV and Γ. They were interpolated to 4×4×4 wavevectors, with the long-ranged forces of the Born charges. A mode's diffusivity sums its couplings to the others by the heat flux, and we gave that sum's delta function a Gaussian's standard deviation of 1.5 meV, which is four spacings of the lower half of the modes. The modes have Bose–Einstein statistics, and the structure is frozen at every temperature. Anharmonicity, the long free paths of sound waves, any electrons' heat and a film's interfaces are left out.", "known_error": "It usually reads low, and it failed its check on films. For about 55 bulk oxide glasses at room temperature, it gave a median 0.8 of the measured value, and 0.65 to 1.1 for eight in ten. About a quarter of those were measured as diffusivities, which we multiplied by our own heat capacities. For 19 oxide and nitride films the median was 0.8 too, but that range was 0.5 to 1.6, and it predicted the changes between one laboratory's films no better than assuming none. In–Zn and In–Ga–Zn oxides read 0.45 to 0.75, and no oxide of Hf or Zr could be checked. Other temperatures are nearly unchecked, and the cold values can be much lower still, as Si₃N₄'s was at 100 K.", "at_300_k_w_per_m_k": 0.858, "along_x_y_and_z_at_300_k_w_per_m_k": [0.863, 0.764, 0.948], "by_temperature_w_per_m_k": {"100 K": 0.441, "150 K": 0.604, "200 K": 0.717, "250 K": 0.798, "300 K": 0.858, "400 K": 0.941, "500 K": 0.994, "600 K": 1.03}}, "dielectric_response": {"method": "Perturbation theory in r²SCAN+rVV10 by our DFT code, on a shifted 2×2×2 mesh, with the ions' part from the harmonic modes at Γ. One soft mode can dominate that part in a cell.", "known_error": "These weren't themselves checked against measurements. In 356 oxide cells both constants were a median 2% above those of a method in VASP, whose static constant erred by about 25% against measured oxides. That one was 1.6 to 1.8 times too high for five of nine films with much La or Zr, and only 0.4 to 0.6 of the four highest measured constants, those of Nb₂O₅, SrTa₂O₆, LaLuO₃ and a bismuth borate.", "electronic_dielectric_constant": 2.17, "static_dielectric_constant": 4.25, "mean_born_charges_e": {"O": -1.55, "P": 3.2, "Si": 3.26}}, "run_times": ["r²SCAN+rVV10 relaxation, perturbation theory with a field and Allen–Feldman sums in our DFT code (102 atoms): 400 s on 16 vCPUs (AMD EPYC)."]}